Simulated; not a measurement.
{"material": "amorphous SiO₂/largely crystalline HfO₂ with an oxide layer of 75% Ta and 25% Sc", "family": "dipole layers between amorphous silica and largely crystalline hafnia", "design": {"dopant": "Sc", "codopant": "Ta", "share": 75}, "added_cations_1e14_per_cm2": {"Sc": 1.81, "Ta": 5.44}, "method": "Learned potentials made this structure. NEP89 quenched the two films, and PET-MAD relaxed them, and then, with every mass set to 25 u, melted the middle of the stack at 5000 K, held it at 3200 K for 4.5 ps, cooled it to 1400 K in 9 ps and then to 100 K, and relaxed it. r²SCAN at 500 eV (PAW, Γ point, dipole correction) then relaxed it for up to 12 steps, towards 0.12 eV/Å. Atoms tagged 0 stayed where the potentials put them, and those tagged 2 moved as one body. The undoped stacks' and crystalline oxides' values were calculated beforehand in the DFT code, with the same PAW files. A threshold shift is the vacuum step of a blank, which is the same stack with a layer of HfO₂, less this stack's.", "check_against_measurements": "This method missed its check: for six elements, differences between mean shifts were 0.32 V off, where 0.25 was allowed and predicting no change gives 0.44. That supports a large change's direction, and not its size. The other quantities are unchecked. Measured with Sc alone, in other stacks: −0.05 V for a whole film of its oxide, with fixed charge taken out (Adachi et al., ECS Transactions 11(4), 157, 2007).", "limits": "There is no silicon channel, gate metal or fixed charge, and the layer was put at the interface by hand. The potentials have no explicit long-range electrostatics. PET-MAD's energies favour large dipoles more than r²SCAN's do, so it probably exaggerates differences between layers. The slab's free faces can set its gap. The melt's height is fixed by an assumed volume for each oxide, which the added thickness mostly repeats.", "note": "This is one small glass. Its step scatters from glass to glass by 0.6 to 1.2 V, depending on the layer, so only the mean of many is a prediction. A state's shares are as the DFT code divides it among the atoms, and another division would give other shares.", "zero_of_the_shifts": "The blank only adds HfO₂ to HfO₂, which should shift nothing, yet its vacuum step lies 0.26 ± 0.05 V from that of the stack with no layer, for an unknown cause. So the zero of these shifts is unsure by about that much, and those from the blank were mostly more negative than the measured ones. This layer's mean shift is negative from the blank and positive from the stack with no layer, so the calculation doesn't show which way it moves a threshold.", "threshold_shift_of_all_cells_V": {"mean": -0.075, "standard_error": 0.071, "cells": 124, "mean_from_the_stack_with_no_layer": 0.193}, "r2SCAN": {"vacuum_step_hafnia_less_silica_eV": -0.348, "slab_gap_eV": 3.904, "highest_filled_state_shares": {"Si": 0.0, "O": 0.95, "Hf": 0.04, "Sc": 0.0, "Ta": 0.0}, "lowest_empty_state_shares": {"Si": 0.36, "O": 0.62, "Hf": 0.0, "Sc": 0.01, "Ta": 0.01}, "threshold_shift_V": -1.044, "largest_force_left_eV_per_angstrom": 0.18, "dopants": {"Sc": {"effective_coordination_number": 5.12, "oxygen_bond_angstrom": 2.088, "share_of_its_oxygens_on_Si": 0.7, "share_of_its_oxygens_on_Hf": 0.1}, "Ta": {"effective_coordination_number": 4.43, "oxygen_bond_angstrom": 1.91, "share_of_its_oxygens_on_Si": 0.24, "share_of_its_oxygens_on_Hf": 0.38}}, "Si_O_Si_bridges": 42, "oxygens_on_one_Si": 11, "O_O_bonds": 0}, "structure_from_the_learned_potentials": {"cell_angstrom": [10.5, 10.5, 29.0], "elements": "Si O O O O O O O O O Si Si O Si O O O O O Si O O Si Si Si O O Si O O O O O Si Si Si Si O O O Si O Si O O Si O Si O O O O O O O Si Si O O Si O Si Si O O Si O O O O O Si Hf Hf O Hf Hf O O O Hf O Hf O O O O O O O O O O O Hf Hf O O O O O O O O O O O Hf O O O Hf O Hf Hf O Hf O O Hf O Hf Hf O O Hf O O Hf O O Hf Hf O Hf O O O Hf O Hf O O Hf O O O Sc Ta Ta Ta Ta O O O O O O O O Ta Sc O O O O O O O Ta", "tags": "01001000000011111010000110011010001111010101011010101011001001100001111011121212221222222221112211222112122112121211121212221112211121211112122111111111111111111111111111", "positions_angstrom": [[1.001, 0.464, 6.038], [0.549, 9.0, 9.793], [0.733, 9.462, 5.412], [10.414, 1.648, 5.697], [3.044, 0.278, 11.762], [9.079, 9.995, 8.375], [3.467, 5.588, 7.25], [7.79, 6.24, 5.05], [2.524, 7.428, 5.425], [0.857, 7.606, 7.363], [3.625, 1.691, 6.502], [9.263, 5.832, 5.633], [0.393, 7.103, 11.853], [3.761, 9.428, 11.304], [0.654, 9.465, 12.441], [0.45, 5.821, 16.576], [8.447, 6.258, 11.261], [1.061, 4.887, 7.6], [0.406, 2.58, 12.918], [0.24, 6.236, 7.993], [2.949, 3.075, 6.988], [9.174, 3.035, 7.73], [0.988, 7.881, 5.761], [10.045, 6.007, 11.044], [3.775, 3.304, 10.575], [4.939, 6.402, 5.102], [7.831, 2.153, 5.672], [0.665, 9.485, 14.127], [10.457, 6.368, 9.528], [4.55, 7.909, 7.182], [4.793, 1.896, 10.006], [6.599, 3.22, 7.73], [0.977, 0.293, 7.644], [2.572, 4.368, 7.863], [8.267, 9.837, 14.709], [0.09, 10.379, 9.002], [1.179, 3.857, 12.361], [7.881, 8.352, 9.922], [10.41, 6.859, 5.04], [6.87, 3.703, 14.19], [3.802, 6.824, 6.217], [7.887, 5.001, 9.243], [9.294, 2.764, 6.106], [7.482, 2.57, 10.077], [5.089, 1.95, 5.834], [7.561, 6.622, 9.912], [3.083, 4.071, 9.363], [7.906, 3.385, 8.707], [2.557, 3.144, 11.644], [3.947, 0.714, 7.735], [4.841, 8.73, 12.311], [9.305, 6.053, 7.257], [0.291, 0.974, 10.172], [6.349, 5.993, 7.212], [1.505, 4.897, 13.546], [6.181, 2.549, 11.046], [7.565, 9.588, 8.706], [6.233, 4.165, 5.275], [2.651, 8.253, 11.103], [6.339, 5.727, 5.605], [6.504, 0.295, 8.48], [4.932, 0.498, 8.982], [1.049, 8.421, 11.209], [2.498, 0.951, 5.59], [7.126, 8.416, 7.687], [6.422, 2.822, 6.143], [9.533, 4.225, 5.38], [8.33, 0.945, 14.397], [5.969, 6.836, 9.487], [5.18, 3.877, 11.162], [4.559, 9.736, 9.889], [5.906, 7.376, 7.917], [1.835, 3.003, 19.814], [10.426, 5.467, 18.54], [0.075, 9.464, 20.314], [8.823, 7.089, 23.531], [5.413, 8.282, 19.802], [1.819, 8.343, 21.947], [0.347, 6.959, 19.794], [1.822, 0.369, 22.141], [3.572, 9.755, 22.43], [5.322, 8.343, 21.949], [8.692, 2.926, 19.854], [0.075, 5.939, 23.954], [3.572, 3.132, 23.902], [8.822, 5.617, 22.145], [0.072, 8.379, 23.903], [5.32, 3.093, 21.945], [7.068, 3.131, 23.901], [7.071, 8.382, 23.906], [3.573, 0.692, 23.955], [2.701, 7.298, 17.646], [6.622, 1.628, 16.3], [8.823, 6.799, 18.356], [3.572, 4.504, 22.43], [0.072, 9.754, 22.433], [5.527, 0.03, 14.294], [5.414, 4.382, 18.429], [0.073, 3.131, 23.9], [7.071, 0.692, 23.96], [1.822, 3.094, 21.945], [3.574, 6.983, 20.048], [0.051, 4.22, 20.289], [3.573, 5.942, 23.958], [9.749, 9.184, 14.81], [8.821, 8.344, 21.949], [5.324, 0.368, 22.141], [3.754, 5.613, 18.509], [9.386, 3.622, 15.362], [5.321, 5.618, 22.142], [8.765, 9.686, 18.437], [7.072, 9.754, 22.435], [1.715, 9.54, 18.303], [1.824, 7.089, 23.529], [3.424, 0.376, 18.523], [9.648, 1.089, 17.0], [7.082, 5.656, 18.558], [8.821, 0.367, 22.146], [5.393, 9.923, 18.336], [5.323, 1.839, 23.529], [7.238, 5.58, 16.462], [8.822, 1.84, 23.53], [5.321, 7.089, 23.531], [7.07, 5.942, 23.955], [3.578, 9.548, 20.21], [8.774, 8.219, 19.842], [7.059, 6.99, 20.118], [0.073, 0.692, 23.956], [1.823, 1.841, 23.528], [4.506, 8.024, 15.287], [3.666, 1.736, 20.053], [1.928, 8.167, 19.83], [7.07, 4.505, 22.43], [4.118, 2.193, 17.584], [0.073, 4.505, 22.43], [7.075, 9.454, 20.348], [7.055, 4.21, 20.336], [1.852, 4.532, 18.47], [0.07, 0.281, 18.584], [1.825, 5.619, 22.138], [7.135, 0.199, 17.687], [3.568, 8.382, 23.9], [8.821, 3.093, 21.946], [5.305, 2.936, 19.786], [4.441, 2.551, 14.732], [9.318, 5.875, 14.214], [6.332, 1.751, 12.372], [10.162, 1.786, 15.261], [2.981, 8.489, 16.205], [5.77, 8.672, 13.924], [3.328, 3.108, 16.144], [0.235, 4.84, 15.066], [1.723, 1.578, 18.351], [7.563, 9.07, 13.452], [3.676, 4.844, 16.452], [3.61, 4.254, 20.253], [8.792, 4.222, 18.361], [7.368, 9.49, 16.01], [6.428, 6.752, 13.996], [1.693, 8.431, 14.801], [6.258, 1.841, 14.5], [1.198, 0.987, 12.009], [1.447, 3.142, 15.673], [0.193, 4.552, 11.276], [1.033, 0.529, 14.282], [5.413, 6.923, 18.241], [3.357, 10.236, 16.5], [10.294, 1.72, 19.928], [7.06, 1.798, 19.193], [7.511, 5.405, 14.7]]}, "structure_after_r2SCAN": {"cell_angstrom": [10.5, 10.5, 29.0], "elements": "Si O O O O O O O O O Si Si O Si O O O O O Si O O Si Si Si O O Si O O O O O Si Si Si Si O O O Si O Si O O Si O Si O O O O O O O Si Si O O Si O Si Si O O Si O O O O O Si Hf Hf O Hf Hf O O O Hf O Hf O O O O O O O O O O O Hf Hf O O O O O O O O O O O Hf O O O Hf O Hf Hf O Hf O O Hf O Hf Hf O O Hf O O Hf O O Hf Hf O Hf O O O Hf O Hf O O Hf O O O Sc Ta Ta Ta Ta O O O O O O O O Ta Sc O O O O O O O Ta", "tags": "01001000000011111010000110011010001111010101011010101011001001100001111011121212221222222221112211222112122112121211121212221112211121211112122111111111111111111111111111", "positions_angstrom": [[1.001, 0.464, 6.038], [0.605, 8.993, 9.742], [0.733, 9.462, 5.412], [10.414, 1.648, 5.697], [3.184, 0.202, 11.718], [9.079, 9.995, 8.375], [3.467, 5.588, 7.25], [7.79, 6.24, 5.05], [2.524, 7.428, 5.425], [0.857, 7.606, 7.363], [3.625, 1.691, 6.502], [9.263, 5.832, 5.633], [0.457, 7.121, 11.787], [3.869, 9.341, 11.244], [0.809, 9.488, 12.361], [0.833, 5.977, 16.197], [8.461, 6.253, 11.243], [1.061, 4.887, 7.6], [0.449, 2.632, 12.826], [0.24, 6.236, 7.993], [2.949, 3.075, 6.988], [9.174, 3.035, 7.73], [0.988, 7.881, 5.761], [10.063, 6.019, 11.043], [3.834, 3.247, 10.504], [4.939, 6.402, 5.102], [7.831, 2.153, 5.672], [0.921, 9.55, 14.029], [10.408, 6.41, 9.507], [4.55, 7.909, 7.182], [4.813, 1.854, 9.959], [6.599, 3.22, 7.73], [0.977, 0.293, 7.644], [2.572, 4.368, 7.863], [8.539, 9.768, 14.625], [0.102, 10.373, 8.999], [1.245, 3.852, 12.176], [7.868, 8.36, 9.925], [10.41, 6.859, 5.04], [7.077, 3.548, 14.035], [3.802, 6.824, 6.217], [7.88, 4.993, 9.235], [9.294, 2.764, 6.106], [7.514, 2.546, 10.057], [5.089, 1.95, 5.834], [7.574, 6.618, 9.903], [3.143, 4.08, 9.338], [7.906, 3.385, 8.707], [2.566, 3.003, 11.494], [3.947, 0.714, 7.735], [5.019, 8.629, 12.149], [9.305, 6.053, 7.257], [0.35, 0.964, 10.158], [6.349, 5.993, 7.212], [1.747, 4.936, 13.241], [6.22, 2.501, 11.026], [7.565, 9.588, 8.706], [6.233, 4.165, 5.275], [2.734, 8.194, 11.022], [6.339, 5.727, 5.605], [6.504, 0.295, 8.48], [4.939, 0.463, 8.956], [1.139, 8.419, 11.145], [2.498, 0.951, 5.59], [7.126, 8.416, 7.687], [6.422, 2.822, 6.143], [9.533, 4.225, 5.38], [8.569, 0.859, 14.216], [5.982, 6.83, 9.479], [5.214, 3.82, 11.133], [4.598, 9.657, 9.795], [5.906, 7.376, 7.917], [2.328, 3.118, 19.472], [10.939, 5.62, 18.193], [0.672, 9.661, 19.937], [9.352, 7.257, 23.16], [5.918, 8.381, 19.46], [2.349, 8.512, 21.576], [0.83, 7.126, 19.464], [2.352, 0.537, 21.771], [4.101, 9.924, 22.06], [5.851, 8.512, 21.578], [9.229, 3.083, 19.495], [0.604, 6.108, 23.584], [4.101, 3.301, 23.531], [9.352, 5.785, 21.774], [0.602, 8.547, 23.533], [5.85, 3.261, 21.575], [7.597, 3.3, 23.53], [7.601, 8.55, 23.536], [4.103, 0.86, 23.584], [3.078, 7.382, 17.437], [6.939, 1.556, 16.169], [9.337, 6.923, 18.004], [4.102, 4.672, 22.06], [0.602, 9.922, 22.062], [5.882, -0.158, 14.162], [5.939, 4.544, 18.102], [0.602, 3.299, 23.529], [7.6, 0.86, 23.589], [2.352, 3.262, 21.575], [4.1, 7.108, 19.744], [0.561, 4.393, 19.936], [4.102, 6.11, 23.587], [10.059, 9.183, 14.757], [9.351, 8.512, 21.578], [5.853, 0.536, 21.77], [4.263, 5.731, 18.176], [9.561, 3.751, 15.179], [5.85, 5.786, 21.771], [9.439, 9.758, 18.098], [7.601, 9.922, 22.064], [2.257, 9.679, 17.876], [2.353, 7.257, 23.158], [4.015, 0.507, 18.238], [9.936, 1.316, 16.834], [7.597, 5.79, 18.228], [9.35, 0.536, 21.775], [5.841, 10.02, 18.078], [5.852, 2.007, 23.158], [7.681, 5.654, 16.146], [9.351, 2.008, 23.16], [5.851, 7.257, 23.16], [7.6, 6.111, 23.584], [4.052, 9.675, 19.872], [9.352, 8.319, 19.488], [7.586, 7.157, 19.769], [0.602, 0.86, 23.585], [2.353, 2.009, 23.158], [4.823, 8.002, 15.149], [4.053, 1.85, 19.808], [2.454, 8.294, 19.475], [7.6, 4.673, 22.06], [4.776, 2.353, 17.523], [0.602, 4.673, 22.059], [7.63, 9.649, 19.869], [7.611, 4.369, 19.955], [2.327, 4.594, 18.089], [0.621, 0.438, 18.197], [2.354, 5.787, 21.768], [7.681, 0.25, 17.609], [4.098, 8.551, 23.53], [9.351, 3.261, 21.576], [5.774, 3.056, 19.394], [4.577, 2.357, 14.778], [9.595, 5.759, 13.764], [6.368, 1.632, 12.293], [10.255, 1.89, 14.984], [3.343, 8.674, 16.044], [6.042, 8.472, 13.715], [3.501, 3.046, 16.186], [0.542, 4.853, 14.806], [2.331, 1.824, 17.728], [7.877, 8.883, 13.428], [4.067, 4.748, 16.218], [4.111, 4.395, 19.87], [9.334, 4.365, 18.005], [7.776, 9.49, 16.004], [6.675, 6.564, 13.702], [2.062, 8.594, 14.647], [6.38, 1.71, 14.431], [1.356, 1.012, 11.95], [1.653, 3.27, 15.413], [0.232, 4.548, 11.124], [1.231, 0.614, 14.137], [5.896, 7.051, 17.902], [3.907, 10.395, 16.201], [10.946, 1.908, 19.518], [7.589, 1.939, 18.946], [7.843, 5.239, 14.413]]}, "run_times": ["melt and quench of 2 cells with the learned potential PET-MAD, 64 runs (170 atoms): 2,195 to 5,505 s each on 4 vCPUs (AMD EPYC, Intel Xeon).", "r²SCAN relaxation, 126 runs (170 atoms): 146 to 971 s each on 16 vCPUs (AMD EPYC, Intel Xeon).", "HSE06 single point, 4 runs (170 atoms): 446 to 531 s each on 16 vCPUs (AMD EPYC)."]}